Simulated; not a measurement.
{"formula": "Cs2KYF6", "space_group": "Fm-3m", "property": "effective masses", "method": {"name": "r²SCAN without spin–orbit coupling or phonons, as the bare bands' conductivity masses, averaged over each edge's carriers at 300 K", "program": "The DFT code and BoltzTraP2 26.3.1", "known_error": "We have no test on bands as narrow as its holes', whose masses depend strongly on the functional, and whose real carriers often hop as small polarons, while in our tests the electrons' masses of 12 semiconductors were 8% off HSE06's."}, "notes": ["The distance to the next band is the least at one k-point, among the states within 0.1 eV of the edge.", "The remaining notes are on the crystal's structure and ground state.", "The gap of a halide in r²SCAN is typically 25 to 35% too narrow, by our tests."], "structure": {"cell": {"a": 9.436}, "sites": [["Cs", "8c", 0.25, 0.25, 0.25], ["K", "4a", 0, 0, 0], ["Y", "4b", 0.5, 0.5, 0.5], ["F", "24e", 0.2704, 0, 0]], "relaxed_in": "r²SCAN", "starting_structure": "a measured one from the Crystallography Open Database"}, "values": {"electron_mass_mₑ": 0.49, "electron_density_of_states_mass_mₑ": 0.48, "effective_density_of_conduction_states_at_300_K_per_cm3": 8.4e+18, "conduction_bottom_at": "Γ", "distance_to_the_next_conduction_band_eV": 1.08, "hole_mass_mₑ": 11, "hole_density_of_states_mass_mₑ": 29, "effective_density_of_valence_states_at_300_K_per_cm3": 3.9e+21, "valence_top_at": "Γ", "distance_to_the_next_valence_band_eV": 0.0}, "ground_state": {"method": "r²SCAN", "program": "dft", "energy_above_hull_meV_per_atom": 0, "magnetic_order": "none"}, "notes_on_the_results": {"notes": ["Three bands meet at the valence top."]}, "run_times": {"this_property": ["r²SCAN single point with band energies, 4 runs (10 atoms, 4×4×4 k-mesh): from 6 s (bands at 16 k-points) to 13 s (bands at 87 k-points) on 4 vCPUs (AMD EPYC), summing to 37 s.", "r²SCAN single point with band energies, 2 runs (10 atoms, 4×4×4 k-mesh, bands at 320 k-points): 7 to 13 s each on 16 vCPUs (AMD EPYC).", "BoltzTraP2, band interpolation and Boltzmann transport (10 atoms, 13 bands, 169 irreducible k-points): 11 s on 4 vCPUs (AMD EPYC).", "Together these used 8.5 vCPU-minutes."]}}